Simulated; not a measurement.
{"formula": "AlTaO4", "space_group": "Pnc2", "property": "orbital make-up of the electronic states", "method": {"name": "r²SCAN, with Löwdin's projections of the states", "program": "our DFT code", "known_error": "In our tests on 61 crystals, our DFT code and VASP agreed within 0.05 eV on a centre and 1 point on a share nine times in ten, but another choice of orbitals often changes a share by 10 to 60% of itself, and typically moves a centre by 0.1 eV, or by 0.3 for an early metal's d and 0.7 for a metal's p."}, "notes": ["Our DFT code projects the states on free atoms' orbitals, made orthogonal by Löwdin's method, and our own script averages over energy, so counts and shares are approximate.", "A shell's centre is the mean energy of the middle 80% of its filled states, over all its element's atoms, and its marks are the means around their 10% and 90% points. Its count includes its share of the bonds, so a formally empty shell has one too.", "What a shell has below the lowest energy that is counted, as in the 2s bands of N, O and F, is left out, so its count can be short.", "Energies are from the valence-band top, and states are counted down to −12 eV. A shell may have gaps between its marks, so its centre is a mean and needn't be a level. Weight in a distant band can pull a mark far out, and the centre too.", "The shares of the highest filled and the lowest empty state are means over any states that are degenerate with them. Those within 0.3 eV can differ, since a flatter band nearby can outweigh that state.", "The rest of the states lies in shells that aren't named, such as most elements' outer s, or in no orbital, as between the atoms. Most metals' empty p shells aren't projected on, so their neighbours' counts and shares take in part of that weight.", "These states are calculated without spin–orbit coupling, which would split Ta 5d.", "The remaining notes are on the crystal's structure and ground state.", "In a wide-gap oxide of Ti, V, Nb, Ta, Mo or W, the gap in r²SCAN is typically 0 to 15% below the measured edge of absorption, by our tests."], "structure": {"cell": {"a": 4.836, "b": 4.583, "c": 5.467}, "sites": [["Al", "2a", 0, 0, 0], ["Ta", "2b", 0.5, 0, 0.3481], ["O", "4c", 0.1715, 0.2343, 0.271], ["O", "4c", 0.3202, 0.7166, 0.5442]], "relaxed_in": "r²SCAN", "starting_structure": "a calculated one from the Alexandria database"}, "values": {"filled_shells": {"Al 3p": {"electrons_per_atom": 0.6, "centre_eV": -4.14, "lower_mark_eV": -5.9, "upper_mark_eV": -2.0}, "Ta 5d": {"electrons_per_atom": 2.3, "centre_eV": -4.3, "lower_mark_eV": -6.2, "upper_mark_eV": -1.8}, "O 2p": {"electrons_per_atom": 5.0, "centre_eV": -2.91, "lower_mark_eV": -5.7, "upper_mark_eV": -0.8}}, "shares_within_0.3_eV_of_the_valence_band_top_percent": {"O 2p": 97, "Ta 5d": 2, "the rest": 2}, "shares_within_0.3_eV_of_the_conduction_band_bottom_percent": {"Ta 5d": 78, "O 2p": 15, "Al 3p": 1, "the rest": 6}, "shares_of_the_highest_filled_state_percent": {"O 2p": 98, "the rest": 1}, "shares_of_the_lowest_empty_state_percent": {"Ta 5d": 73, "O 2p": 15, "Al 3p": 1, "the rest": 12}}, "ground_state": {"method": "r²SCAN", "program": "our DFT code", "energy_above_hull_meV_per_atom": 40, "magnetic_order": "none"}, "notes_on_the_results": {"notes": ["The remaining notes are on the crystal's structure and ground state.", "The crystal lies 40 meV per atom above another structure of this formula, a measured one (COD 9004254) in space group Pbcn."]}, "run_times": {"this_property": ["Our DFT code, r²SCAN single point with density of states (12 atoms, 150 k-points, 1,440-point k-mesh for the density of states): 17 s on 16 vCPUs (AMD EPYC)."]}}